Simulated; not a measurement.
{"material": "amorphous Si₆₇B₁₉Al₁₄ oxide", "nominal_atomic_percent": {"Al": 4.94, "B": 6.7, "O": 64.73, "Si": 23.63}, "how_its_cells_were_made": "The learned potential PET-MAD-S 1.6 cooled 6 melts of about 102 atoms (starting temperature 4100 to 4500 K) at 110 to 120 K/ps, with its pressure corrected to DFT's, to 45% of their starting temperature, and then to 300 K in a few ps. VASP, in r²SCAN+rVV10 without spin, then relaxed each glass's atoms and volume at 0 K. Springs kept the hot anions from pairing. So fast a quench leaves more disorder than a real glass has, and the composition may really crystallise or unmix.", "caution": "Some of these results are doubtful; see the notes after them.", "cells": 6, "density": {"method": "The volume that VASP's r²SCAN+rVV10 gave after the learned potential's quench.", "known_error": "It was 4% from the measured density (root mean square) in 45 oxide glasses and dense films.", "caution": "Some of these results are doubtful; see the notes after them.", "g_per_cm3": 2.16, "notes_on_the_results": {"caution": ["In cell 3, 9.3% of the volume lies over 2.2 Å from any atom, where another cell of this glass has 3%. Such holes can put the density, the conductivity and the dielectric constants far under a dense film's."]}}, "thermal_conductivity": {"method": "Calculated by the harmonic theory of Allen and Feldman, in r²SCAN+rVV10 without spin, by our plane-wave PAW DFT code. That relaxed each cell's atoms again at its volume, to 0.003 eV/Å, and found its force constants by perturbation theory, at 500 eV and Γ. They were interpolated to 4×4×4 wavevectors, with the long-ranged forces of the Born charges. A mode's diffusivity sums its couplings to the others by the heat flux, and we gave that sum's delta function a Gaussian's standard deviation of 1.5 meV, which is four spacings of the lower half of the modes. The modes have Bose–Einstein statistics, and the structure is frozen at every temperature. Anharmonicity, the long free paths of sound waves, any electrons' heat and a film's interfaces are left out.", "known_error": "It usually reads low, and it failed its check on films. For about 55 bulk oxide glasses at room temperature, it gave a median 0.8 of the measured value, and 0.65 to 1.1 for eight in ten. About a quarter of those were measured as diffusivities, which we multiplied by our own heat capacities. For 19 oxide and nitride films the median was 0.8 too, but that range was 0.5 to 1.6, and it predicted the changes between one laboratory's films no better than assuming none. In–Zn and In–Ga–Zn oxides read 0.45 to 0.75, and no oxide of Hf or Zr could be checked. Other temperatures are nearly unchecked, and the cold values can be much lower still, as Si₃N₄'s was at 100 K.", "numerical_tests": "In tests on three to fourteen oxide cells each, other k-points, a higher cutoff or HSE06 moved the value at 300 K by under 2%. Twice the atoms moved Al₂O₃'s by 2%, and SiO₂'s by −1 ± 8%. VASP's force constants, with our own sum, agreed within 3% in two cells.", "at_300_k_w_per_m_k": 0.825, "its_standard_error_over_the_cells": 0.02, "by_cell_at_300_k_w_per_m_k": {"1": 0.797, "2": 0.789, "3": 0.786, "4": 0.854, "5": 0.858, "6": 0.865}, "thermal_diffusivity_at_300_k_mm2_per_s": 0.498, "by_temperature_w_per_m_k": {"100 K": 0.412, "150 K": 0.569, "200 K": 0.681, "250 K": 0.763, "300 K": 0.825, "400 K": 0.911, "500 K": 0.966, "600 K": 1.0}}, "minimum_thermal_conductivity": {"method": "Cahill and Pohl's formula, for comparison, with the speeds of sound from Voigt's averages of VASP's r²SCAN+rVV10 elastic constants. For those a learned potential proposed how the ions follow a strain.", "known_error": "For about 75 oxides and nitrides, the value at 300 K was a median 1.0 times the measured one, and 0.7 to 1.6 for eight in ten. Such cells' Young's moduli average about a fifth under the measured ones, so the speeds are probably a tenth low.", "longitudinal_and_transverse_speeds_km_per_s": [5.52, 3.33], "at_300_k_w_per_m_k": 1.0, "at_high_temperature_w_per_m_k": 1.1}, "thermodynamics": {"method": "Our harmonic sums over the same r²SCAN+rVV10 modes of our DFT code, at constant volume.", "known_error": "They weren't checked against measurements. They leave out anharmonicity, expansion, the glass transition and the configurational entropy.", "heat_capacity_j_per_g_k": {"100 K": 0.277, "150 K": 0.43, "200 K": 0.561, "250 K": 0.672, "300 K": 0.765, "400 K": 0.911, "500 K": 1.01, "600 K": 1.08}, "vibrational_entropy_at_300_k_j_per_k_and_mole_of_atoms": 14.1, "zero_point_energy_mev_per_atom": 107.0}, "vibrations": {"method": "Our sums over the same harmonic r²SCAN+rVV10 modes and Allen–Feldman diffusivities of our DFT code, with the cells pooled. A participation ratio is 1 where all atoms share a mode's energy equally.", "known_error": "They weren't checked against measurements. In four cells of various glasses, VASP's wavenumbers agreed within about 5 cm⁻¹ (root mean square). So small a cell describes the lowest band poorly, and overstates a localised mode's participation ratio.", "columns": ["per cent of the modes", "their mean diffusivity in mm²/s", "per cent of the conductivity at 300 K", "their mean participation ratio at Γ", "per cent of the infrared intensity at Γ, by the Born charges of every cell"], "by_wavenumber_per_cm": {"0 to 100": [6.5, 0.873, 19.4, 0.48, 0.0], "100 to 200": [11.2, 0.714, 26.4, 0.47, 0.2], "200 to 300": [11.6, 0.562, 19.9, 0.46, 1.0], "300 to 400": [12.2, 0.429, 14.3, 0.46, 3.7], "400 to 500": [10.8, 0.326, 8.4, 0.43, 8.2], "500 to 600": [5.5, 0.283, 3.1, 0.36, 3.1], "600 to 700": [6.8, 0.306, 3.3, 0.28, 4.4], "700 to 800": [7.0, 0.3, 2.7, 0.3, 5.0], "800 to 900": [5.7, 0.137, 0.8, 0.2, 6.9], "900 to 1000": [2.9, 0.043, 0.1, 0.1, 4.7], "1000 to 1100": [7.3, 0.152, 0.6, 0.15, 29.1], "1100 to 1200": [6.7, 0.243, 0.7, 0.19, 15.1], "1200 to 1300": [2.5, 0.18, 0.1, 0.1, 4.9], "1300 to 1400": [1.3, 0.114, 0.0, 0.05, 4.3], "1400 to 1500": [1.2, 0.125, 0.0, 0.04, 5.2], "1500 to 1600": [0.7, 0.104, 0.0, 0.03, 3.1], "1600 to 1700": [0.1, 0.048, 0.0, 0.02, 0.3], "1900 to 2000": [0.1, 0.006, 0.0, 0.02, 0.2], "2000 to 2100": [0.1, 0.016, 0.0, 0.02, 0.7]}}, "dielectric_response": {"method": "Perturbation theory in r²SCAN+rVV10 by our DFT code, on a shifted 2×2×2 mesh, with the ions' part from the harmonic modes at Γ. One soft mode can dominate that part in a cell, so these are medians over every cell.", "known_error": "These weren't themselves checked against measurements. In 356 oxide cells both constants were a median 2% above those of a method in VASP, whose static constant erred by about 25% against measured oxides. That one was 1.6 to 1.8 times too high for five of nine films with much La or Zr, and only 0.4 to 0.6 of the four highest measured constants, those of Nb₂O₅, SrTa₂O₆, LaLuO₃ and a bismuth borate.", "electronic_dielectric_constant": 2.14, "static_dielectric_constant": 3.91, "mean_born_charges_e": {"Al": 2.64, "B": 2.21, "O": -1.59, "Si": 3.17}}, "notes_on_the_results": {"caution": ["In these cells, as last relaxed in r²SCAN+rVV10 by our DFT code, boron has only two neighbours within 2 Å at 3 of 42 sites. The learned potential's fast quench often leaves such atoms, which a real glass needn't have. In r²SCAN+rVV10, cells with them typically have a harmonic mode at 1,800 to 2,100 cm⁻¹, which cells without them lack."]}, "run_times": ["r²SCAN+rVV10 relaxation, perturbation theory with a field and Allen–Feldman sums in our DFT code, 6 runs (102 atoms): 378 to 464 s each on 16 vCPUs (AMD EPYC)."]}